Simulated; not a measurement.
{"formula": "K2Pt(NO2)3Cl3", "space_group": "P2_1/m", "property": "band gap", "method": {"name": "HSE06, without phonons or spin–orbit coupling, but for the values that name the coupling", "program": "dft", "known_error": "We have no test on such crystals, and in our tests on nine compounds of Pd, Pt or Ir without moments, none an oxide, fluoride or chloride, HSE06 missed the measured gap by 0.3 eV on average, either way."}, "notes": ["If this gap lies between the filled and the empty d levels of Pt, excitations within that shell can absorb light far below it.", "HSE06's band edges were sought on its k-mesh, at points where the ground state's bands lie at or near their edges, and where its own levels pointed to a narrower gap. So a place that symmetry doesn't fix is usually taken from those bands, and is only rough.", "The change that spin–orbit coupling makes to the gap is from HSE06 made self-consistent with it.", "Coordinates of k are in the reciprocal axes of the conventional cell."], "structure": {"cell": {"a": 6.545, "b": 7.608, "c": 10.96, "beta": 100.12}, "sites": [["K", "2e", 0.1193, 0.25, 0.1151], ["K", "2e", 0.7048, 0.25, 0.463], ["Pt", "2e", 0.393, 0.25, 0.755], ["N", "2e", 0.5726, 0.25, 0.9316], ["N", "4f", 0.1995, 0.0559, 0.8005], ["Cl", "2e", 0.2058, 0.25, 0.5477], ["Cl", "4f", 0.3867, 0.5273, 0.3027], ["O", "2e", 0.4917, 0.25, 0.0237], ["O", "2e", 0.7589, 0.25, 0.9348], ["O", "4f", 0.1411, 0.0628, 0.9], ["O", "4f", 0.1477, 0.5611, 0.7255]], "relaxed_in": "r²SCAN", "starting_structure": "a calculated one from the Materials Project"}, "values": {"band_gap_eV": 4.07, "gap_type": "indirect, but nearly direct", "valence_top_at": "near k = (0.31, 0.4, −0.34)", "conduction_bottom_at": "zone-boundary point k = (0, 0.5, 0.5)", "least_direct_gap_eV": 4.08, "least_direct_gap_at": "zone-boundary point k = (0, 0.5, 0.5)", "band_gap_with_spin_orbit_eV": 4.06, "gap_type_with_spin_orbit": "indirect", "least_direct_gap_with_spin_orbit_eV": 4.1}, "ground_state": {"method": "r²SCAN", "program": "dft", "energy_above_hull_meV_per_atom": 5, "band_gap_eV": 3.11, "band_gap_with_spin_orbit_eV": 3.07, "magnetic_order": "none"}, "run_times": {"this_property": ["HSE06 single point with band energies, 2 runs (30 atoms, 12 k-points): 46 s (bands at 8 k-points) and 47 s (bands at 2 k-points) on 16 vCPUs (AMD EPYC).", "HSE06+SOC single point with band energies (30 atoms, 12 k-points, bands at 2 k-points): 8.5 min on 8 vCPUs (AMD EPYC).", "Together these used 93 vCPU-minutes."]}}